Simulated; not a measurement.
{"formula": "Fe2NiIr", "space_group": "Cmmm", "property": "Mössbauer parameters", "of": {"nucleus": "193Ir"}, "method": {"name": "r²SCAN", "program": "dft", "known_error": "These runs use the DFT code's usual PAW data, as the ground state did."}, "notes": ["The hyperfine field rests on the calculated magnetic order, leaves out its orbital and dipolar parts, which can be as large, and isn't given as a value. It has hardly been tested at this nucleus, and may be several times off.", "Spin–orbit coupling is left out, which can move the gradients at and beside Ir. In our tests it moved some heavy elements' by next to nothing, and Bi's in Bi₂Se₃ by over half.", "The gradients are those of the magnetic state, whose order, uneven filling of the orbitals or slight distortion can give a site a gradient or an asymmetry that the structure's symmetry forbids.", "The remaining notes are on the crystal's structure and ground state.", "r²SCAN puts the magnetic metals Cr, Fe and Co too low in energy beside many of their compounds, so one that has been made can seem unstable, most of all where that element is among its competing phases.", "r²SCAN can give a metal moments that are too large, or that the real one lacks, and can choose the wrong order."], "values": {"sites": {"Ir": {"isomer_shift_mm_per_s": 1.08, "quadrupole_splitting_mm_per_s": -1.8, "Vzz_1e21_V_per_m2": -10.9, "asymmetry": 0.66, "Vzz_axis": "along c (towards a neighbouring Ir)", "contact_hyperfine_field_T": null}}}, "structure": {"cell": {"a": 5.323, "b": 6.797, "c": 2.75}, "sites": [["Fe", "4e", 0.25, 0.25, 0], ["Ni", "2c", 0.5, 0, 0.5], ["Ir", "2d", 0, 0, 0.5]], "relaxed_in": "r²SCAN", "starting_structure": "a calculated one from the Alexandria database"}, "ground_state": {"method": "r²SCAN", "program": "dft", "energy_above_hull_meV_per_atom": 68, "magnetic_order": "antiferromagnetic"}, "notes_on_the_results": {"notes": ["The parameters are for atoms at rest. Velocities are for the γ ray of 73 keV. The splitting has the sign of eQVzz, for the ground level's tabulated quadrupole moment Q of +751 mb (Stone, IAEA, INDC(NDS)-0833, 2021).", "At Ir the calculation gives a contact hyperfine field of zero.", "By Löwdin's projections in the DFT code, Ir's d orbitals hold 8.12 electrons, and dxy + dx²−y² − (dxz + dyz)/2 − dz² is +0.06, with z along the axis of Vzz. These counts move charge from anions to cations, so they compare only between sites with like neighbours, and to about 0.03 electron. A positive imbalance makes Vzz more positive, but uneven p orbitals, which aren't counted, often outweigh it.", "The isomer shift is against Ir metal, from the density at the nucleus by a straight line that is fitted to the measured shifts of 7 sites. So few sites make the known error itself unsure, and five of them are complex ions, which we calculated in salts of our own choice."]}, "run_times": {"this_property": ["r²SCAN single point with electric field gradients (8 atoms, 3,840 k-points, spin-polarised): 60 s on 16 vCPUs (Intel Xeon).", "r²SCAN single point with electric field gradients on a coarser k-mesh as a check (8 atoms, 1,944 k-points, spin-polarised): 2.6 min on 4 vCPUs (Intel Xeon).", "r²SCAN single point (8 atoms, 2,028 k-points, spin-polarised): 68 s on 16 vCPUs (AMD EPYC).", "Together these used 45 vCPU-minutes."]}}